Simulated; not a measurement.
{"formula": "Th7Rh3", "space_group": "P6_3mc", "property": "relaxed structure and ground state", "method": {"name": "r²SCANh", "program": "dft", "in_general": "The crystal is relaxed with density functional theory in a plane-wave PAW code, using r²SCANh, a hybrid of r²SCAN with a tenth of exact exchange, with spin. DFT starts from a learned potential's guess (PET-MAD or PET-OMat) where that lies near the starting structure, and from the starting structure too where the guess goes far. A few collinear magnetic orders are tried wherever a moment survives, and the relaxation keeps the starting symmetry unless such an order lowers it. All this is at 0 K, for perfectly ordered crystals, without zero-point energy, spin–orbit coupling, a Hubbard U or long-range dispersion forces. Here r²SCAN relaxes each crystal first and searches its magnetic orders. r²SCANh then relaxes it again on a coarser k-mesh, and its energy is corrected to the usual mesh by the change that r²SCAN shows between the two. That leaves an error of about 2 meV per atom in an insulator, and up to 20 in a metal. Where both functionals give a crystal no moments and a gap of over 0.15 eV, and r²SCAN shows that the coarser mesh displaces its structure, that is corrected in the same way."}, "notes": ["Thorium has no stable isotope, so this crystal is radioactive.", "r²SCANh began from r²SCAN's result, and ran on a coarser k-mesh. Its energy is corrected to the usual mesh by the change that r²SCAN shows between the two, which in a metal leaves it uncertain by 5 to 20 meV per atom."], "structure": {"cell": {"a": 9.962, "c": 6.324}, "sites": [["Th", "2b", "1/3", "2/3", 0], ["Th", "6c", 0.1272, 0.8728, 0.1568], ["Th", "6c", 0.4598, 0.5402, 0.4536], ["Rh", "6c", 0.183, 0.817, 0.7028]], "relaxed_in": "r²SCANh", "starting_structure": "a measured one from the Crystallography Open Database", "before_relaxation": {"space_group": "P6_3mc", "cell": {"a": 10.028, "c": 6.293}, "sites": [["Th", "2b", "1/3", "2/3", 0], ["Th", "6c", 0.126, 0.874, 0.19], ["Th", "6c", 0.456, 0.544, 0.47], ["Rh", "6c", 0.185, 0.815, 0.75]]}}, "values": {"volume_Å3_per_atom": 27.18, "density_g_per_cm3": 11.81, "formation_energy_eV_per_atom": -0.673, "band_gap_eV": 0.0, "magnetic_order": "none"}, "measured": ["Measured at an unlisted temperature: a = 10.028 Å and c = 6.293 Å (Ferro and Rambaldi, Acta Crystallographica 14, 1094, 1961; COD 2310902). The relaxed volume is 0.8% smaller. In the measured cell, the relaxed fractional coordinates put every atom within 0.19 Å of its measured place. One Th atom's 3 nearest Rh in the measured crystal lie at a mean of 3.02 Å, and in the relaxed one the same atoms lie at a mean of 3.20 Å. Either the calculation or the measurement may be at fault, since published coordinates are often much less sure than the cell."], "notes_on_the_results": {"notes": ["Relaxed Th₇Rh₃: space group P6_3mc, 20 atoms in the primitive cell, 27.18 Å³ per atom, 11.81 g/cm³", "Neighbours: Th1 has 3 Rh at 3.20 Å and 9 Th (3 at 3.58, 3 at 3.60 and 3 at 3.69 Å). Th2 has 4 Rh (2 at 2.82, 1 at 3.03 and 1 at 3.58 Å) and 11 Th at 3.63 to 3.85 Å. Th3 has 4 Rh (2 at 2.88 and 2 at 3.57 Å, the nearest two 102° apart) and 10 Th at 3.45 to 3.79 Å. Rh has 9 Th at 2.82 to 3.58 Å.", "Formation energy: −0.673 eV per atom, from fcc Th (space group Fm-3m) and fcc Rh (space group Fm-3m).", "Magnetism: no moments. No lower state with moments came from a search in r²SCAN, or from a start with high spins in r²SCANh.", "r²SCAN had relaxed the crystal to 27.29 Å³ per atom.", "Band gap (r²SCANh): none, so it is a metal."]}, "run_times": {"this_calculation": ["r²SCAN single point, 3 runs (20 atoms): from 14 s (16 k-points) to 2.5 min (36 k-points, spin-polarised) on 4 vCPUs (AMD EPYC), summing to 3.3 min.", "r²SCAN single point, 11 runs (20 atoms): from 22 s (200 k-points) to 2.0 min (96 k-points, spin-polarised, light settings) on 16 vCPUs, summing to 11 min.", "r²SCAN relaxation (20 atoms, 96 k-points, 7 steps): 51 s on 16 vCPUs (AMD EPYC).", "r²SCANh single point, 3 runs (20 atoms, 16 k-points): from 3.0 min to 9.8 min (spin-polarised) on 16 vCPUs (AMD EPYC), summing to 21 min.", "r²SCANh relaxation (20 atoms, 16 k-points, 8 steps): 21 min on 16 vCPUs (Intel Xeon).", "Together these used 15 vCPU-hours."]}}